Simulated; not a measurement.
{"formula": "HfRh3", "space_group": "Pm-3m", "property": "relaxed structure and ground state", "method": {"name": "LDA", "program": "dft", "in_general": "The crystal is relaxed with density functional theory in a plane-wave PAW code, using LDA, the local density approximation, with spin. DFT starts from a learned potential's guess (PET-MAD or PET-OMat) where that lies near the starting structure, and from the starting structure too where the guess goes far. A few collinear magnetic orders are tried wherever a moment survives, and the relaxation keeps the starting symmetry unless such an order lowers it. All this is at 0 K, for perfectly ordered crystals, without zero-point energy, spin–orbit coupling, a Hubbard U or long-range dispersion forces.", "caveats": ["Its PAW files were made for PBE, and in tests two programs' LDA formation energies typically differed by 0.01 eV per atom, and by 0.02 in oxides."]}, "structure": {"cell": {"a": 3.864}, "sites": [["Hf", "1a", 0, 0, 0], ["Rh", "3c", 0, 0.5, 0.5]], "relaxed_in": "LDA", "starting_structure": "a measured one from the Crystallography Open Database", "before_relaxation": {"space_group": "Pm-3m", "cell": {"a": 3.911}, "sites": [["Hf", "1a", 0, 0, 0], ["Rh", "3c", 0, 0.5, 0.5]]}}, "values": {"volume_Å3_per_atom": 14.42, "density_g_per_cm3": 14.02, "formation_energy_eV_per_atom": -0.749, "band_gap_eV": 0.0, "magnetic_order": "none"}, "measured": ["Measured at an unlisted temperature: a = 3.911 Å (Transactions of the American Institute of Mining, Metallurgical and Petroleum Engineers 215, 976, 1959; COD 1537856). The relaxed volume is 3.6% smaller."], "notes_on_the_results": {"notes": ["Relaxed HfRh₃: space group Pm-3m, 4 atoms in the primitive cell, 14.42 Å³ per atom, 14.02 g/cm³", "Neighbours: Hf has 12 Rh at 2.73 Å [cuboctahedron]. Rh has 4 Hf at 2.73 Å and 8 Rh at 2.73 Å [cuboctahedron]. The shortest Hf–Hf distance is 3.86 Å.", "Formation energy: −0.749 eV per atom, from hcp Hf (space group P6_3/mmc) and fcc Rh (space group Fm-3m).", "Magnetism: no moments. No lower state came from starting with parallel or opposed spins.", "Band gap (LDA): none, so it is a metal. The density of states at the Fermi level, averaged over about 0.1 eV, is 0.84 per eV per atom."]}, "run_times": {"this_calculation": ["LDA single point, 11 runs: from 2 s (4 atoms, 256 k-points, spin-polarised) to 17 s (8 atoms, 432 k-points, spin-polarised, light settings) on 4 vCPUs, summing to 81 s.", "LDA relaxation, 2 runs (4 atoms, 4 steps): 8 s (686 k-points) and 13 s (3,456 k-points) on 4 vCPUs.", "LDA single point with band energies (4 atoms, 686 k-points, bands at 140 k-points): 3 s on 4 vCPUs (AMD EPYC).", "Together these used 7.0 vCPU-minutes."]}}